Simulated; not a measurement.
{"formula": "Mg2Ag3In", "space_group": "P-3m1", "property": "relaxed structure and formation energy", "method": {"name": "r²SCAN", "program": "dft", "known_error": "On alloys and other crystals with few anions or none in our tests, it missed measured formation enthalpies by 0.05 eV per atom and volumes by 1.5% on average. Its competing phases and elements may have used any of our builds. Put on one zero, their energies agreed within 0.13 meV per atom in nine of ten, but about one magnetic run in fifty ended in another state."}, "notes": ["A learned potential took the relaxation's first steps, and DFT finished it. No distortion of lower symmetry was looked for, except any that an order of spins or orbitals brings, so the crystal may be unstable against one.", "The hull is built from a list of measured and predicted phases of these elements, in the same method. Most of those were relaxed by a learned potential and then loosely by DFT, which in a few left the potential's cell as it was.", "In our tests the cohesive energies of 22 transition metals missed by 0.4 eV per atom on average, and a compound carries its elements' errors in proportion.", "The states at the Fermi level are averaged over about 0.1 eV.", "A label such as Ag1 counts that element's sites, in the structure's order.", "The formation energy is relative to hcp Mg, fcc Ag and tetragonal In."], "caution": "Some of these results are doubtful; see the notes after them.", "values": {"formation_energy_eV_per_atom": -0.179, "energy_above_hull_meV_per_atom": 0, "cohesive_energy_eV_per_atom": 2.58, "band_gap_eV": 0.0, "states_at_fermi_level_per_eV_per_atom": 0.23, "unenhanced_sommerfeld_coefficient_mJ_per_K2_per_mol_of_atoms": 0.53, "density_g_per_cm3": 7.3, "volume_Å3_per_atom": 18.47, "magnetic_order": "none", "dimensions_of_bonding": 3, "is_polar": false, "nearest_neighbours_Å": {"Mg–Ag": 2.84, "Ag–In": 2.88}, "neighbours": {"Mg": "8 Ag at 2.84 to 2.93 Å, 3 In at 3.31 Å and 3 Mg at 3.37 Å", "Ag1": "2 In at 2.88 Å, 6 Mg at 2.89 Å and 6 Ag at 3.29 Å", "Ag2": "5 Mg (1 at 2.84, 3 at 2.85 and 1 at 2.93 Å), 3 In at 2.91 Å and 3 Ag at 3.29 Å", "In": "8 Ag (2 at 2.88 and 6 at 2.91 Å) and 6 Mg at 3.31 Å"}, "lowest_mixture_of_other_formulas": [{"formula": "Mg5Ag6In", "space_group": "Immm", "share_of_atoms": 0.5, "formation_energy_eV_per_atom": -0.198, "structure_is_from": "Alexandria"}, {"formula": "MgAg2In", "space_group": "Fm-3m", "share_of_atoms": 0.5, "formation_energy_eV_per_atom": -0.159, "structure_is_from": "the Materials Project"}], "energy_above_that_mixture_meV_per_atom": -1}, "structure": {"cell": {"a": 4.71, "c": 5.768}, "sites": [["Mg", "2d", "1/3", "2/3", 0.1722], ["Ag", "1a", 0, 0, 0], ["Ag", "2d", "1/3", "2/3", 0.6796], ["In", "1b", 0, 0, 0.5]], "relaxed_in": "r²SCAN", "before_relaxation": {"source": "a guess, made by putting other elements into another crystal's structure, and relaxing or resizing it with learned potentials", "space_group": "P-3m1", "cell": {"a": 4.708, "c": 5.777}, "sites": [["Mg", "2d", "1/3", "2/3", 0.1732], ["Ag", "1a", 0, 0, 0], ["Ag", "2d", "1/3", "2/3", 0.6832], ["In", "1b", 0, 0, 0.5]]}}, "notes_on_the_results": {"notes": ["Learned potentials relaxed some other structures of this formula and put them higher, and DFT didn't calculate them, so one may still be lower. The nearest is in space group Cmmm, and is estimated to lie about 15 meV per atom higher.", "The relaxed crystal is itself among the listed phases, one built by analogy with a form of Y₃Mg₂In.", "No lower state came from starting with parallel spins."]}, "run_times": {"relaxation_and_ground_state": ["The learned potential PET-MAD, first guess at the structure, which DFT may not use (6 atoms): 13 s on 4 vCPUs (AMD EPYC).", "r²SCAN single point, 5 runs (6 atoms): from 5 s to 9 s (both of those: 288 k-points, spin-polarised, light settings) on 4 vCPUs (AMD EPYC), summing to 37 s.", "r²SCAN relaxation (6 atoms, 448 k-points, 6 steps): 20 s on 4 vCPUs (AMD EPYC).", "r²SCAN relaxation (6 atoms, 972 k-points, 4 steps): 8 s on 16 vCPUs (AMD EPYC).", "r²SCAN single point with band energies (6 atoms, 525 k-points, bands at 231 k-points): 24 s on 4 vCPUs (AMD EPYC).", "Together these used 8.4 vCPU-minutes."]}}